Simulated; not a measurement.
{"series": "Guests put into the same voids of amorphous Ru₇₀Ta₃₀, in which only the guest changes", "guest": "Y", "host": "amorphous Ru₇₀Ta₃₀", "what": "One extra Y atom, put in turn into each cell's roomiest void and the roomiest that lies 4.5 Å or more from that, and the lowest way that was found out of the place in which it comes to rest. That can be the site of a host atom, which it has pushed away. These are single hops, often uphill or with neighbours moving too, and not a path across the film.", "method": "Plane-wave PAW DFT in our DFT code, in neutral cells at the host's own lattice, with a Gaussian smearing of 0.1 eV and no vibrational terms. r²SCAN relaxed the atoms to about 0.025 eV/Å, and ran climbing-image elastic bands to 0.06, at the one k-point (¼, ¼, ¼) and without the program's default test that a top has only one unstable direction. Its energies are single points with a search for lower electronic states, on a shifted 2×2×2 mesh, with a smooth cutoff centred on 510 eV, and are extrapolated to no smearing. PBEsol and RPBE have the same structures, scaled to the host's volume in that functional, with no relaxation or search of their own, so a very low barrier can come out negative. They start from r²SCAN's state, or for a foreign guest from V to Ni afresh, with a moment on it.", "search": "The learned potential PET-MAD-S 1.6 let the guest fall, up to six times, to any lower state that it found within 2 Å or behind a barrier under 0.3 eV. It then pulled it in up to 16 directions until it rested in a well 2 Å or more away, and relaxed up to six of those paths. r²SCAN ran up to four of the lowest. From r²SCAN's start, another learned potential then made bands to up to 32 points around the guest, and r²SCAN ran up to three of the lowest. Where r²SCAN met a lower start, both searches proposed again from there, for up to six rounds in all. r²SCAN's lowest band from the last start that moves the guest 1.8 Å or more is given, with any that ends in a well preferred. In 1 of the voids a like guest's result pointed to a much lower path or site, so its path, or its whole structure with this guest in its place, was tried too, with more rounds from any lower start. ", "definitions": "The solution energy is the cell's with the guest, less the host's and that of an atom of the guest's element. Where the host relaxed to a lower state once the guest was taken out, that state is the reference (host_settled_by_eV). The barrier is the path's top over its start, and the top over the element is the sum of those two. Any settling of the glass along the path counts in its top and end. An element's reference is its crystal, relaxed in each functional: hexagonal close-packed Y (μB an atom: 0.7 in r²SCAN, though the real metal is no magnet). A rate is (kT/h) exp(−barrier/kT), with that prefactor assumed, for a guest that is already at the start. It ignores the hop back, and so is no rate of diffusion. Neighbours lie within 0.45 Å of the sum of the two covalent radii. Charges and volumes are Bader's, and are null where the program warned of unstable basins at or beside the guest, and for Be, whose charges proved erratic. Moments are Hirshfeld's, and in a host that is otherwise no magnet a small one on the cell alone may be an artefact. atoms_near lists those within 3.6 Å of the guest, by their x, y and z from it in Å. band is at the one k-point, and gives each image's distance of the guest from its start in Å, and its energy in eV. Of the other bands, an unfinished one was usually stopped as too high, so its top is no saddle, and one to no well ends under 0.05 eV below its top. band's_warnings are the program's own codes. estimated_change_at_a_relaxed_volume_eV comes from the pressures and the bulk modulus, and isn't included in any value.", "lab_check": "This missed its check. In 16 scored cases in glasses of metals alone, the main method's mean barrier was on average 48% from the measured activation energy of diffusion (Hahn et al., 1987; Dörner and Mehrer, 1991; Sharma et al., 1994; Faupel et al., 2003; Rigoni et al., 2024), and too low in all, where our mark was 20%. So these single hops' barriers and rates shouldn't be taken for those of long-range diffusion. Changes between guests in one glass were off by a mean of 0.18 eV, or 65% of their measured size, and 8 of the 8 over 0.3 eV had the right sign. Ag's mean barrier in CuZr was 32% over a doubtful measurement that we had set aside beforehand. No solution energy was checked.", "known_errors": "Sites differ, so in nitrides and carbides a case's mean solution energy has a standard error of about 0.24 eV (34% of its typical size), and its mean barrier one of 0.23 eV (18%). In other hosts those are 0.16 eV (26%) and 0.18 eV (16%). A missed path leaves a barrier too high, and a missed site leaves a solution energy too high and usually its barrier too low. A settling of the glass that no run exposed counts as binding, and leaves a solution energy too low. The later rounds of the search lowered the first round's top by over 0.1 eV in 161 of 791 voids. In 5% of hops the motion across the top is chiefly the host's, so the barrier of the guest's own step may differ. In 15 cases, a search twice as hard from another seed moved 90 solution energies by a mean of 0.24 eV (31% of their mean size): 22 down and 14 up by over 0.1 eV, and at worst by 2.0. It moved 88 barriers by a mean of 0.29 eV (22% of their mean size): 22 down and 24 up by over 0.1 eV, and at worst by 2.5. It moved those 15 cases' mean barriers by a mean of 0.16 eV (12% of their mean size). Going from the one k-point to the mesh moved 1309 barriers of voids and vacancies by a mean of 0.05 eV (5% of their mean size), and a 3×3×3 mesh then moved 16 voids' barriers by a mean of 0.02 eV (1% of their mean size). VASP's r²SCAN, on the same structures, differed from 23 barriers by a mean of 0.005 eV (0.5% of their mean size). The test of a top's order left 13 voids' barriers unchanged, 12 of them in metallic glasses. Three more, in trial cells of nitrides, gave no comparison, as the repeat found a lower start. No larger cell was tried.", "the_host": {"cells": "3 periodic cells with no surface, chosen from four or five for a low energy and no strong Bragg peak, though so small a cell can be partly ordered or demixed. Learned potentials quenched them from the melt (NEP89, under 1 GPa, at about 100 K/ps; PET-MAD-S 1.6 at about 60 K/ps). The learned PET-MAD-S 1.6 annealed each briefly and kept whichever of 460 or more local disturbances, swaps of unlike atoms among them, lowered it, and r²SCAN relaxed it to about zero stress. Such a glass can still settle further, and a deposited film can be more porous, less pure or crystalline.", "atoms_in_a_cell": {"Ru": 70, "Ta": 30}, "in_r²SCAN_without_spin": {"density_g_cm3": 13.65, "one_cell's_rough_bulk_modulus_GPa": 280, "states_at_the_Fermi_level_per_eV_and_atom": 0.82, "mean_Bader_charges_e": {"Ru": -0.55, "Ta": 1.28}}}, "over_the_voids": {"solution_energy_eV": {"count": 6, "mean": {"PBEsol": 0.89, "RPBE": 0.85}, "r²SCAN's_range": [0.1, 1.54], "r²SCAN's_standard_error": 0.23, "methods'_agreement_beyond_0.05_eV": {"on_each_member's_sign": {"agree": 5, "disagree": 0, "too_close_to_tell": 1}, "on_each_pair's_order": {"agree": 14, "disagree": 0, "too_close_to_tell": 1}}}, "barrier_eV": {"count": 6, "mean": {"r²SCAN": 1.79, "PBEsol": 1.81, "RPBE": 1.66}, "r²SCAN's_range": [0.92], "r²SCAN's_standard_error": 0.28, "methods'_agreement_beyond_0.05_eV": {"on_each_member's_sign": {"agree": 6, "disagree": 0}, "on_each_pair's_order": {"agree": 15, "disagree": 0}}}, "top_over_the_element_eV": {"count": 6, "mean": {"r²SCAN": 2.67, "PBEsol": 2.69, "RPBE": 2.51}, "r²SCAN's_range": [2.06], "r²SCAN's_standard_error": 0.18, "methods'_agreement_beyond_0.05_eV": {"on_each_member's_sign": {"agree": 6, "disagree": 0}, "on_each_pair's_order": {"agree": 13, "disagree": 0, "too_close_to_tell": 2}}}}, "voids": [{"cell": 1, "took_the_site_of_a_host_atom": "Ta", "solution_energy_eV": {"r²SCAN": 1.4, "PBEsol": 1.31, "RPBE": 1.33}, "barrier_eV": {"r²SCAN": 1.59, "PBEsol": 1.66, "RPBE": 1.37}, "top_over_the_element_eV": {"r²SCAN": 2.99, "PBEsol": 2.97}, "end_over_start_eV": {"r²SCAN": -0.09, "PBEsol": -0.22, "RPBE": -0.26}, "log10_of_the_hop's_rate_per_s": {"100 °C": {"r²SCAN": -8.6, "PBEsol": -9.5, "RPBE": -5.7, "spread": 3.8}, "400 °C": {"r²SCAN": 1.2, "PBEsol": 0.7, "RPBE": 2.9, "spread": 2.2}}, "in_r²SCAN": {"start's_distance_from_the_void_Å": 2.5, "at_the_start": {"neighbours": {"Ru": {"count": 10, "shortest_Å": 2.72, "mean_Å": 3.02}, "Ta": {"count": 5, "shortest_Å": 2.85, "mean_Å": 3.12}}, "charge_e": 1.5, "volume_Å³": 13.2, "moment_μB": 0.0, "atoms_near": "Ru 2.15 -0.03 -1.67; Ru -0.61 -2.63 -0.67; Ta -1.13 1.22 -2.31; Ru 0.95 0.63 2.68; Ru -0.17 -2.13 1.97; Ru 1.01 2.50 -1.36; Ta -1.57 0.12 2.59; Ru -0.15 -0.97 -2.87; Ta 2.36 -1.25 1.50; Ru -2.85 1.18 0.25; Ta -1.00 2.90 0.69; Ru -2.51 -1.79 0.76; Ru 2.72 1.60 0.35; Ru 1.66 -2.52 -1.62; Ta -2.83 -1.04 -1.87"}, "host_atoms_displaced_over_1_Å_at_the_start": {"Ru": 2, "Ta": 1}, "rise_in_the_cell's_pressure_on_insertion_GPa": 4.64, "estimated_change_at_a_relaxed_volume_eV": {"solution_energy": -0.37, "barrier": -0.28}, "at_the_top": {"neighbours": {"Ru": {"count": 11, "shortest_Å": 2.67, "mean_Å": 3.2}, "Ta": {"count": 6, "shortest_Å": 3.03, "mean_Å": 3.33}}, "charge_e": 1.59, "volume_Å³": 14.1, "moment_μB": 0.0, "atoms_near": "Ru 1.77 2.00 0.12; Ru 0.85 -1.78 -2.05; Ru 2.82 -0.51 -0.43; Ru -0.27 -2.93 -0.05; Ru -2.56 0.93 1.27; Ta -2.19 -1.58 -1.38; Ta -0.49 2.43 1.83; Ru 1.28 0.40 2.82; Ta -1.17 -0.37 3.04; Ru 0.08 2.22 -2.63; Ta -0.43 -0.17 -3.42; Ru 0.39 -2.41 2.43; Ru -2.06 -2.35 1.52; Ta -2.39 2.49 -0.77"}, "moving_most_across_the_top": "Ru, 3.1 Å from the guest", "at_the_end": {"neighbours": {"Ru": {"count": 10, "shortest_Å": 2.7, "mean_Å": 3.06}, "Ta": {"count": 5, "shortest_Å": 2.93, "mean_Å": 3.23}}, "charge_e": 1.52, "volume_Å³": 13.4, "moment_μB": 0.0}, "jump_Å": 1.87, "neighbours_left_behind": 5, "other_atoms_that_moved_over_1_Å": ["Ta 3.4", "Ta 2.5", "Ru 1.8", "Ru 1.2", "Ru 1.2", "Ta 1.0", "Ru 1.0", "Ru 1.0"], "band": [[0.0, 0.0], [0.3, 0.79], [0.6, 0.65], [0.6, 0.66], [0.8, 1.19], [1.2, 1.62], [1.7, 1.43], [1.9, 1.05], [1.9, 0.8], [2.0, 0.08], [1.9, 0.01]], "other_bands'_tops_eV": ["1.79 (unfinished)"], "moved_with_spin": false, "rise_in_the_cell's_pressure_from_start_to_top_GPa": 1.5}}, {"cell": 1, "took_the_site_of_a_host_atom": "Ru", "solution_energy_eV": {"r²SCAN": 0.99, "PBEsol": 0.99, "RPBE": 0.93}, "barrier_eV": {"r²SCAN": 2.1, "PBEsol": 2.13, "RPBE": 1.96}, "top_over_the_element_eV": {"r²SCAN": 3.08, "PBEsol": 3.12, "RPBE": 2.88}, "end_over_start_eV": {"r²SCAN": 0.9, "PBEsol": 0.82, "RPBE": 0.78}, "log10_of_the_hop's_rate_per_s": {"100 °C": {"r²SCAN": -15.5, "PBEsol": -15.9, "RPBE": -13.5, "spread": 2.4}, "400 °C": {"r²SCAN": -2.6, "PBEsol": -2.8, "RPBE": -1.5, "spread": 1.3}}, "in_r²SCAN": {"start's_distance_from_the_void_Å": 1.9, "at_the_start": {"neighbours": {"Ru": {"count": 10, "shortest_Å": 2.65, "mean_Å": 2.99}, "Ta": {"count": 5, "shortest_Å": 3.08, "mean_Å": 3.18}}, "charge_e": 1.5, "volume_Å³": 13.0, "moment_μB": 0.0}, "host_atoms_displaced_over_1_Å_at_the_start": {"Ru": 4, "Ta": 1}, "rise_in_the_cell's_pressure_on_insertion_GPa": 4.59, "estimated_change_at_a_relaxed_volume_eV": {"solution_energy": -0.36, "barrier": -0.18}, "at_the_top": {"neighbours": {"Ru": {"count": 8, "shortest_Å": 2.62, "mean_Å": 2.88}, "Ta": {"count": 5, "shortest_Å": 3.03, "mean_Å": 3.2}}, "charge_e": 1.4, "volume_Å³": 13.0, "moment_μB": 0.0}, "moving_most_across_the_top": "Ru, 2.6 Å from the guest", "at_the_end": {"neighbours": {"Ru": {"count": 9, "shortest_Å": 2.72, "mean_Å": 2.99}, "Ta": {"count": 6, "shortest_Å": 2.97, "mean_Å": 3.21}}, "charge_e": 1.5, "volume_Å³": 13.3, "moment_μB": 0.0}, "jump_Å": 2.38, "neighbours_left_behind": 7, "other_atoms_that_moved_over_1_Å": ["Ru 2.5", "Ru 2.4", "Ru 2.1", "Ru 1.8"], "band": [[0.0, 0.0], [0.3, 0.38], [0.9], [1.3, 1.75], [1.5, 1.93], [1.8, 1.78], [2.1, 2.11], [2.3, 1.44], [2.3, 1.16], [2.4, 1.22], [2.4, 0.94]], "other_bands'_tops_eV": ["2.17", "2.45 (unfinished)", "2.59 (unfinished)"], "moved_with_spin": false, "rise_in_the_cell's_pressure_from_start_to_top_GPa": 1.02}}, {"cell": 2, "solution_energy_eV": {"r²SCAN": 1.54, "PBEsol": 1.61, "RPBE": 1.48}, "barrier_eV": {"r²SCAN": 0.92, "PBEsol": 0.85, "RPBE": 0.85}, "top_over_the_element_eV": {"r²SCAN": 2.46, "PBEsol": 2.46, "RPBE": 2.33}, "end_over_start_eV": {"r²SCAN": 0.56, "PBEsol": 0.55, "RPBE": 0.5}, "log10_of_the_hop's_rate_per_s": {"100 °C": {"r²SCAN": 0.4, "PBEsol": 1.5, "RPBE": 1.4, "spread": 1.1}, "400 °C": {"r²SCAN": 6.2, "PBEsol": 6.8, "RPBE": 6.8, "spread": 0.6}}, "in_r²SCAN": {"start's_distance_from_the_void_Å": 1.1, "at_the_start": {"neighbours": {"Ru": {"count": 9, "shortest_Å": 2.65, "mean_Å": 3.06}, "Ta": {"count": 8, "shortest_Å": 3.05, "mean_Å": 3.51}}, "charge_e": 1.53, "volume_Å³": 13.8, "moment_μB": 0.0, "atoms_near": "Ru 0.59 -0.62 -2.51; Ru 0.24 -2.16 1.68; Ru -1.34 1.82 -1.57; Ru -2.01 1.64 1.13; Ta -1.07 -0.11 2.86; Ru 2.09 -2.14 -1.02; Ta 2.19 1.32 1.86; Ru 3.20 -0.11 -0.11; Ru 0.35 3.21 0.37; Ru -2.76 -1.24 1.26; Ta -0.51 -2.99 -1.29; Ta 2.32 2.15 -0.93; Ta -1.91 -0.36 -2.99"}, "host_atoms_displaced_over_1_Å_at_the_start": {"Ru": 4, "Ta": 2}, "rise_in_the_cell's_pressure_on_insertion_GPa": 5.37, "estimated_change_at_a_relaxed_volume_eV": {"solution_energy": -0.5, "barrier": 0.04}, "at_the_top": {"neighbours": {"Ru": {"count": 9, "shortest_Å": 2.52, "mean_Å": 3.03}, "Ta": {"count": 5, "shortest_Å": 2.92, "mean_Å": 3.19}}, "charge_e": 1.37, "volume_Å³": 13.4, "moment_μB": 0.0}, "moving_most_across_the_top": "the guest", "at_the_end": {"neighbours": {"Ru": {"count": 11, "shortest_Å": 2.63, "mean_Å": 3.07}, "Ta": {"count": 4, "shortest_Å": 2.88, "mean_Å": 3.13}}, "charge_e": 1.48, "volume_Å³": 13.6, "moment_μB": 0.0}, "jump_Å": 2.62, "neighbours_left_behind": 9, "other_atoms_that_moved_over_1_Å": ["Ru 1.5", "Ru 1.4", "Ru 1.3", "Ta 1.3", "Ru 1.2", "Ru 1.0"], "band": [[0.0, 0.0], [0.2, 0.14], [0.4, 0.47], [0.9, 0.48], [1.3, 0.45], [1.3, 0.75], [1.3, 0.73], [1.5, 0.66], [2.0], [2.4, 0.9], [2.6, 0.57]], "other_bands'_tops_eV": ["2.02 (unfinished)"], "moved_with_spin": false, "rise_in_the_cell's_pressure_from_start_to_top_GPa": -0.2}}, {"cell": 2, "took_the_site_of_a_host_atom": "Ru", "solution_energy_eV": {"r²SCAN": 0.1, "PBEsol": -0.03, "RPBE": 0.04}, "barrier_eV": {"r²SCAN": 2.24, "PBEsol": 2.52, "RPBE": 2.19}, "top_over_the_element_eV": {"r²SCAN": 2.34, "PBEsol": 2.49, "RPBE": 2.23}, "end_over_start_eV": {"r²SCAN": 2.09, "PBEsol": 2.34, "RPBE": 2.07}, "log10_of_the_hop's_rate_per_s": {"100 °C": {"r²SCAN": -17.4, "PBEsol": -21.1, "RPBE": -16.6, "spread": 4.5}, "400 °C": {"r²SCAN": -3.6, "PBEsol": -5.7, "RPBE": -3.2, "spread": 2.5}}, "in_r²SCAN": {"start's_distance_from_the_void_Å": 1.8, "at_the_start": {"neighbours": {"Ru": {"count": 15, "shortest_Å": 2.76, "mean_Å": 3.21}, "Ta": {"count": 4, "shortest_Å": 3.12, "mean_Å": 3.37}}, "charge_e": 1.6, "volume_Å³": 13.5, "moment_μB": 0.0, "atoms_near": "Ru 1.44 -0.50 2.30; Ru -1.54 -0.18 2.29; Ru -2.46 1.54 0.20; Ru -1.68 -2.41 0.08; Ru 0.58 0.60 -2.91; Ta 2.01 -1.57 -1.79; Ta -2.51 0.08 -1.90; Ru 3.17 0.07 0.12; Ru -0.14 3.17 0.24; Ru 2.04 2.05 1.32; Ta 2.09 2.08 -1.30; Ru -1.05 2.35 -1.96; Ru -0.66 -1.97 -2.54; Ru 0.06 -2.79 1.89; Ru 2.35 -2.36 0.65; Ru 0.43 -3.45 -0.65"}, "host_atoms_displaced_over_1_Å_at_the_start": {"Ru": 3}, "rise_in_the_cell's_pressure_on_insertion_GPa": 4.18, "estimated_change_at_a_relaxed_volume_eV": {"solution_energy": -0.3, "barrier": -0.23}, "at_the_top": {"neighbours": {"Ru": {"count": 12, "shortest_Å": 2.69, "mean_Å": 3.05}, "Ta": {"count": 3, "shortest_Å": 3.17, "mean_Å": 3.42}}, "charge_e": 1.54, "volume_Å³": 13.5, "moment_μB": 0.0, "atoms_near": "Ru -1.45 -2.24 0.37; Ru -0.77 2.51 0.71; Ru 2.60 -0.77 0.44; Ru -0.34 -0.09 -2.74; Ru 1.72 1.47 1.71; Ru -1.64 1.78 -1.56; Ru 0.72 -1.41 2.56; Ru -2.94 0.72 0.62; Ta 1.29 -2.41 -1.60; Ru -0.27 0.79 3.20; Ta -2.93 -0.65 -1.54; Ru -2.11 -0.98 2.52; Ru 1.46 -3.10 0.88"}, "moving_most_across_the_top": "Ru, 6.1 Å from the guest", "at_the_end": {"neighbours": {"Ru": {"count": 11, "shortest_Å": 2.56, "mean_Å": 3.04}, "Ta": {"count": 5, "shortest_Å": 3.04, "mean_Å": 3.42}}, "charge_e": 1.51, "volume_Å³": 13.4, "moment_μB": 0.0}, "jump_Å": 2.4, "neighbours_left_behind": 10, "other_atoms_that_moved_over_1_Å": ["Ru 2.6", "Ta 2.5", "Ru 2.0", "Ru 1.8", "Ta 1.7", "Ta 1.4", "Ru 1.2"], "band": [[0.0, 0.0], [0.4, 0.09], [0.5, 1.81], [0.7, 2.18], [1.0, 2.41], [1.5, 2.32], [2.4, 2.15]], "other_bands'_tops_eV": ["3.04", "3.50 (unfinished)"], "moved_with_spin": false, "rise_in_the_cell's_pressure_from_start_to_top_GPa": 1.38}}, {"cell": 3, "solution_energy_eV": {"r²SCAN": 0.89, "RPBE": 0.93}, "barrier_eV": {"r²SCAN": 1.17, "PBEsol": 0.97, "RPBE": 1.0}, "top_over_the_element_eV": {"r²SCAN": 2.06, "PBEsol": 2.0, "RPBE": 1.93}, "end_over_start_eV": {"r²SCAN": -0.15, "PBEsol": -0.17, "RPBE": -0.11}, "log10_of_the_hop's_rate_per_s": {"100 °C": {"r²SCAN": -2.9, "PBEsol": -0.2, "RPBE": -0.6, "spread": 2.7}, "400 °C": {"r²SCAN": 4.4, "PBEsol": 5.9, "RPBE": 5.7, "spread": 1.5}}, "in_r²SCAN": {"start's_distance_from_the_void_Å": 1.3, "at_the_start": {"neighbours": {"Ru": {"count": 9, "shortest_Å": 2.59, "mean_Å": 3.07}, "Ta": {"count": 8, "shortest_Å": 3.21, "mean_Å": 3.54}}, "charge_e": 1.56, "volume_Å³": 14.1, "moment_μB": 0.0}, "host_atoms_displaced_over_1_Å_at_the_start": {"Ru": 8, "Ta": 4}, "rise_in_the_cell's_pressure_on_insertion_GPa": 5.37, "estimated_change_at_a_relaxed_volume_eV": {"solution_energy": -0.51, "barrier": 0.07}, "at_the_top": {"neighbours": {"Ru": {"count": 8, "shortest_Å": 2.69, "mean_Å": 2.91}, "Ta": {"count": 6, "shortest_Å": 2.9, "mean_Å": 3.25}}, "charge_e": 1.47, "volume_Å³": 13.2, "moment_μB": 0.0, "atoms_near": "Ru -2.51 -0.04 -0.97; Ru -1.96 -0.85 1.72; Ru -1.54 2.03 1.04; Ta 2.68 1.11 -0.07; Ru 0.92 2.09 -1.79; Ru 1.41 -1.43 -2.12; Ru 2.05 -0.43 2.09; Ru -0.57 -2.77 1.08; Ta 2.34 -2.08 0.11; Ta -0.86 -0.37 -3.02; Ru -0.34 -2.95 -1.33; Ta -0.13 0.29 3.25; Ta -1.74 2.41 -1.73; Ta 1.10 3.15 1.33"}, "moving_most_across_the_top": "Ru, 2.9 Å from the guest", "at_the_end": {"neighbours": {"Ru": {"count": 10, "shortest_Å": 2.71, "mean_Å": 3.04}, "Ta": {"count": 7, "shortest_Å": 3.05, "mean_Å": 3.47}}, "charge_e": 1.59, "volume_Å³": 13.5, "moment_μB": 0.0}, "jump_Å": 2.19, "neighbours_left_behind": 6, "other_atoms_that_moved_over_1_Å": ["Ta 2.6", "Ta 1.8", "Ru 1.6", "Ru 1.5", "Ru 1.4", "Ru 1.3", "Ru 1.3", "Ru 1.3", "Ru 1.2", "Ru 1.2", "Ta 1.2", "Ru 1.1", "Ru 1.0", "Ta 1.0"], "band": [[0.0, 0.0], [0.1, 0.09], [0.7, 1.11], [0.9, 0.84], [1.2, 0.74], [1.5, 1.28], [1.7], [1.7, 1.23], [1.9, 0.23], [2.2, 0.09], [2.2, -0.22]], "other_bands'_tops_eV": ["2.23 (unfinished)", "2.40 (unfinished)"], "moved_with_spin": false, "rise_in_the_cell's_pressure_from_start_to_top_GPa": -0.4}}, {"cell": 3, "took_the_site_of_a_host_atom": "Ru", "barrier_eV": {"PBEsol": 2.73, "RPBE": 2.59}, "end_over_start_eV": {"PBEsol": -0.83, "RPBE": -0.85}, "log10_of_the_hop's_rate_per_s": {"100 °C": {"r²SCAN": -23.6, "PBEsol": -24.0, "RPBE": -22.1, "spread": 1.9}, "400 °C": {"r²SCAN": -7.1, "PBEsol": -7.3, "RPBE": -6.2, "spread": 1.1}}, "in_r²SCAN": {"start's_distance_from_the_void_Å": 2.1, "at_the_start": {"neighbours": {"Ru": {"count": 10, "shortest_Å": 2.65, "mean_Å": 3.05}, "Ta": {"count": 6, "shortest_Å": 2.98, "mean_Å": 3.35}}, "charge_e": 1.53, "volume_Å³": 13.4, "moment_μB": 0.0, "atoms_near": "Ru -0.13 -2.22 1.44; Ru 1.32 1.69 1.68; Ru -2.26 -1.59 -0.18; Ru 2.58 -1.21 -0.77; Ta 2.52 1.49 -0.56; Ta -2.77 1.15 -0.35; Ru 1.33 0.59 -2.65; Ru 2.05 -0.89 2.06; Ru -1.51 -0.96 -2.46; Ru -0.87 1.99 -2.21; Ta -0.51 3.24 -0.01; Ru -1.08 2.28 2.29; Ta 0.77 -2.07 -2.65; Ta -0.15 -0.16 3.59"}, "host_atoms_displaced_over_1_Å_at_the_start": {"Ru": 1, "Ta": 1}, "rise_in_the_cell's_pressure_on_insertion_GPa": 4.86, "estimated_change_at_a_relaxed_volume_eV": {"solution_energy": -0.42, "barrier": -0.03}, "at_the_top": {"neighbours": {"Ru": {"count": 10, "shortest_Å": 2.52, "mean_Å": 2.95}, "Ta": {"count": 5, "shortest_Å": 2.77, "mean_Å": 3.15}}, "charge_e": 1.37, "volume_Å³": 12.5, "moment_μB": 0.0, "atoms_near": "Ru 0.02 2.50 0.36; Ru -2.41 0.91 0.48; Ru 2.42 1.11 -0.54; Ru -0.26 -2.54 0.96; Ta 2.22 -1.05 1.28; Ta -2.34 -1.59 -0.51; Ru -0.21 -2.10 -2.02; Ru 2.07 -1.76 -1.08; Ru 1.11 0.02 -2.76; Ru -0.68 1.48 2.59; Ta -1.48 0.60 -2.68; Ru 2.07 1.58 2.06; Ta -1.88 -0.80 2.68; Ta 0.63 2.71 -2.26"}, "moving_most_across_the_top": "Ta, 2.8 Å from the guest", "at_the_end": {"neighbours": {"Ru": {"count": 13, "shortest_Å": 2.78, "mean_Å": 3.13}, "Ta": {"count": 5, "shortest_Å": 3.31, "mean_Å": 3.47}}, "charge_e": 1.65, "volume_Å³": 13.7, "moment_μB": 0.0}, "jump_Å": 3.18, "neighbours_left_behind": 8, "other_atoms_that_moved_over_1_Å": ["Ta 3.2", "Ru 3.0", "Ru 2.2"], "band": [[0.0, 0.0], [0.6, 0.73], [1.2, 2.33], [1.6, 2.5], [1.6, 1.77], [2.0, 1.75], [2.3, 2.2], [2.6, 2.66], [2.9, 1.82], [3.2, 0.0], [3.2, -0.96]], "other_bands'_tops_eV": ["2.92", "3.72 (unfinished)"], "moved_with_spin": false, "rise_in_the_cell's_pressure_from_start_to_top_GPa": 0.17}}], "run_times": ["a search for paths on the learned potential PET-MAD-S 1.6 (101 atoms): 5,723 s on 16 vCPUs (AMD EPYC).", "r²SCAN relaxations and elastic bands in our DFT code, for a guest in a void, 8 runs (101 atoms): 91 to 175 s each on one H100.", "searches for saddles and their ends with a learned potential, and not DFT, 7 runs (101 atoms): 1 to 22 s each on one shared H100.", "searches for lower electronic states, and single points in r²SCAN, PBEsol and RPBE, in our DFT code, 7 runs (100 to 101 atoms): 60 to 166 s each on one H100.", "a search for paths on the learned potential PET-MAD-S 1.6 (101 atoms): 1,806 s on 4 vCPUs (AMD EPYC).", "r²SCAN relaxation of an element's crystal in our DFT code (2 atoms): 22 s on 8 vCPUs (AMD EPYC).", "PBEsol relaxation of an element's crystal in our DFT code (2 atoms): 14 s on 8 vCPUs (AMD EPYC).", "RPBE relaxation of an element's crystal in our DFT code (2 atoms): 13 s on 8 vCPUs (AMD EPYC).", "searches for lower electronic states, and single points in r²SCAN, PBEsol and RPBE, in our DFT code, 2 runs (100 atoms): 44 to 48 s each on one H200."]}